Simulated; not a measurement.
{"formula": "Ca4AsPO", "space_group": "I4mm", "property": "point defect", "of": {"defect": "O vacancy"}, "method": {"name": "DD-RSH-CAM supercell at one k-point, with the atoms held where r²SCAN left them after a search in PBEsol, and corrected for its size", "program": "VASP 6.6.1, with our DFT code for the band gap and the permittivities, and pydefect 0.10.1 for the correction", "known_error": "Seven anion vacancies' levels were 0.2 eV from measured ones on average."}, "notes": ["Charges from +2 to 0 were calculated, in a supercell of 49 atoms whose images lie 10.1 Å apart. There, at one mean-value k-point, away from Γ, VASP relaxed five defect structures with PBEsol, and then, with r²SCAN, the best at each charge that the defect held. A relaxation stops, often at its first step in the second functional, once it is predicted to gain under 4 meV more in the first or 8 meV in the second, and that gain is counted. One that runs out of steps may have up to 50 meV left. The size correction (after Kumagai and Oba) uses a static permittivity of 21 to 24 by axis.", "In our tests on nine oxides of Zn, Cd or main-group metals, DD-RSH-CAM's gap was always wider than the measured one, by 0.7 eV on average. So this gap may be too wide, and levels may lie nearer one edge or both than is given.", "The remaining notes are on the crystal's structure and ground state.", "The gap in r²SCAN is typically 20 to 30% too narrow, by our tests."], "caution": "Some of these results are doubtful; see the notes after them.", "structure": {"cell": {"a": 4.508, "c": 15.245}, "sites": [["Ca", "2a", 0, 0, 0], ["Ca", "2a", 0, 0, 0.3455], ["Ca", "4b", 0, 0.5, 0.1679], ["As", "2a", 0, 0, 0.8071], ["P", "2a", 0, 0, 0.5342], ["O", "2a", 0, 0, 0.164]], "relaxed_in": "r²SCAN", "starting_structure": "a calculated one from the Alexandria database"}, "values": {"host_band_gap_eV": 2.34, "stable_charges": [2, 1, 0], "further_charges_may_be_stable": true, "transition_levels": [{"charges": "+2/+1", "above_valence_band_eV": 0.28, "below_conduction_band_eV": 2.06}, {"charges": "+1/0", "above_valence_band_eV": 1.52, "below_conduction_band_eV": 0.82}]}, "ground_state": {"method": "r²SCAN", "program": "our DFT code", "energy_above_hull_meV_per_atom": 1, "magnetic_order": "none"}, "notes_on_the_results": {"notes": ["VASP then ran DD-RSH-CAM on three of the defect's structures and on the perfect cell, with the atoms held. Those are the states that were stable in r²SCAN or might become so, and the hybrid hasn't tested any other charge. The valence-band top is the perfect cell's highest level, moved by r²SCAN's step from its k-point to the true top, and the gap of 2.3 eV is DD-RSH-CAM's by our DFT code. DD-RSH-CAM's share of exact exchange falls from 100% at short range to 15% at long range, which is the inverse of the crystal's electronic permittivity, and is half way between at 0.4 Å.", "As the Fermi level rises through the gap, the defect's charge goes from +2 to +1, then 0. (+2/+1) lies 0.28 eV above the valence-band top and 2.06 eV below the conduction-band bottom. (+1/0) lies 1.52 eV above the valence-band top and 0.82 eV below the conduction-band bottom. No negative state was found to be stable in the gap.", "Counting from the valence-band top, the study from r²SCAN's energies, in HSE06's gap of 2.0 eV, has (+2/+1) at 0.08 eV; (+1/0) at 1.42 eV. That puts (+2/+1) 1.95 eV and (+1/0) 0.61 eV below HSE06's conduction-band bottom.", "At a charge of +2, its 5 nearest Ca (at first 2.26 to 2.50 Å away) move about 0.1 Å outwards. At a charge of +1, with one unpaired electron and 76% of the atoms' spin on six Ca, its 5 nearest Ca (at first 2.26 to 2.50 Å away) move about 0.05 Å outwards. At a charge of 0, its 5 nearest Ca (at first 2.26 to 2.50 Å away) move about 0.05 Å outwards.", "No run was made at a negative charge, since the search stops where PBEsol shows no level of the defect's own for more electrons, so such a state isn't ruled out. That near the valence-band top, and at so high a charge, (+2/+1) may not lie in the gap at all, given the error of the correction for the cell's size."]}, "run_times": {"this_property": ["Our DFT code, r²SCAN DFPT permittivity and Born charges with their ground state (7 atoms, 100 k-points, 600-point k-mesh for the density and further k-points of its own for the field's response): 80 s on 4 vCPUs (AMD EPYC).", "Our DFT code, RPA@r²SCAN dielectric matrix at one q-point with its ground state (7 atoms, 9 k-points, 646 empty bands, 150 eV screening cutoff): 8 s on 16 vCPUs (AMD EPYC).", "Our DFT code, DD-RSH-CAM single point (7 atoms, 75 k-points): 36 s on 16 vCPUs (Intel Xeon).", "Our DFT code, DD-RSH-CAM's screened stand-in single point with band energies (7 atoms, 75 k-points, bands at 1 k-point): 17 s on 16 vCPUs (AMD EPYC).", "Our DFT code, r²SCAN single point (7 atoms, 75 k-points): 5 s on 4 vCPUs (Intel Xeon).", "Our DFT code, HSE06 single point with band energies (7 atoms, 75 k-points, bands at 1 k-point): 16 s on 16 vCPUs (AMD EPYC).", "Our DFT code, r²SCAN single point with band energies (7 atoms, 147 k-points, bands at 4 k-points): 6 s on 4 vCPUs (Intel Xeon).", "Our DFT code, r²SCAN DFPT Γ-point phonons, permittivity and Born charges with their ground state (7 atoms, 100 k-points, 600-point k-mesh for the density and further k-points of its own for the field's response): 45 s on 16 vCPUs (Intel Xeon).", "pydefect, finite-size charge corrections, 7 runs: 2 to 3 s each on 4 vCPUs (AMD EPYC), summing to 16 s.", "Its runs, timed or not, include those on the perfect crystal, and the semilocal search for the defect's structures."]}}